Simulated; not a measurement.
{"material": "amorphous Ti₀.₈Y₀.₂O₁.₉ on GaN", "family": "amorphous insulators on GaN and silicon carbide", "design": {"channel": "GaN", "host": "Ti", "guest": "Y", "share": 0.2, "nitrogen": 0}, "what": "one cell of amorphous Ti₀.₈Y₀.₂O₁.₉", "formula": "Ti32Y8O76", "method": "Quenched from the melt with the learned potential PET-MAD, which also gave the vibrations, and relaxed with its cell in r²SCAN (our DFT code). The gap with vibrations is from one snapshot, so its difference from the gap at rest is noisy. A gap is at Γ. It passes over one filled level for every 20 anions, and up to as many empty ones that are spread over fewer than ten atoms. The number of empty levels that are passed over is 2 in r²SCAN, 2 in HSE06, and in dielectric-dependent PBE0 2 at rest and 1 in the snapshot. So those four gaps may not all end on the same level. With 1 empty level passed over in each, and the same filled ones, the gaps would be 3.33, 4.56, 5.10 and 4.77 eV. Our DFT code is version 0.2.0, and VASP is version 6.6.1, in our patched build r10. PET-MAD gives forces in two ways, as the gradient of its energy and by a quicker direct prediction, which needn't agree with it. This cell was quenched with the gradient, and the glasses in the method's own check against measurements with the direct forces. The optical permittivity is from r²SCAN in VASP.", "check_against_measurements": {"summary": "Barriers for holes were compared with 18 photoemission values from three groups, mostly of simple oxides on GaN. A change of insulator within one group's values was 0.63 eV off, against 1.03 eV for predicting no change, but among the metal oxides alone it was hardly better than predicting no change. Barriers for electrons failed the same check (1.6 eV off, no better than no change), and oxynitrides, the interface's own dipole and the other properties are unchecked.", "properties": {"barrier for holes": {"bar": "missed, with an error in a change of 0.63 eV, where 0.5 was allowed and predicting no change gives 1.03", "least_change_taken_as_resolved": "0.65 eV"}}, "failed": {"barrier for electrons": "an error in a change of 1.63 eV, against a bar of 0.50 and 1.60 for predicting no change"}}, "known_limit": "Against 12 measured cases on GaN and SiC, ten of this method's conduction edges were within about 0.8 eV, as often high as low. MgO's was about 3 eV too low, and that of an oxide of Al and Ti 1.5 eV too high. So a change in the barrier for electrons between insulators was no better than predicting none.", "caveats": ["By our own rule, a cell is partly crystallised if its cations' strongest Bragg peak is over half a perfect crystal's. Glassy ones have 0.15 to 0.4 of it, and some lie between.", "The hybrid's gaps of these glasses can miss those of real films by about 2 eV either way. Silica's is 9.9 eV against a measured 8.9 (Afanas'ev and Stesmans, 2000), and MgO's barriers on GaN are 2.3 eV for holes and 0.1 for electrons, against a measured 1.2 and 2.8 (Supardan and colleagues, 2019)."], "quench_ps": 13.8, "partly_crystallised": false, "density_g_cm3": 3.588, "optical_permittivity_zz": 4.413, "gap_ev": {"r2scan": 3.48, "hse06": 4.689, "dielectric_dependent_pbe0": 5.231, "dielectric_dependent_pbe0_with_vibrations": 4.77}, "cations": {"Ti": {"anions_around": 5.0, "median_bond_angstrom": 1.901}, "Y": {"anions_around": 6.625, "median_bond_angstrom": 2.301}}, "largest_force_left_ev_angstrom": 0.051, "structure_from_learned_potential": {"lattice_angstrom": [[11.698, 0.0, 0.0], [0.0, 11.698, 0.0], [0.0, 0.0, 11.698]], "sites_fractional": [["O", 0.9637, 0.0977, 0.3341], ["Y", 0.2509, 0.8966, 0.0744], ["O", 0.7232, 0.1114, 0.3316], ["Ti", 0.0468, 0.6993, 0.7213], ["Ti", 0.2639, 0.6385, 0.2491], ["O", 0.2444, 0.1076, 0.4091], ["O", 0.0382, 0.7421, 0.8729], ["Ti", 0.4164, 0.3759, 0.9595], ["Ti", 0.4064, 0.1878, 0.4065], ["O", 0.3052, 0.2869, 0.5049], ["O", 0.7565, 0.21, 0.8868], ["O", 0.0902, 0.9891, 0.1651], ["O", 0.4405, 0.4342, 0.63], ["O", 0.4956, 0.407, 0.0981], ["Ti", 0.5378, 0.0183, 0.0215], ["O", 0.0506, 0.5322, 0.7705], ["O", 0.4861, 0.8821, 0.7592], ["Ti", 0.7606, 0.8161, 0.0062], ["O", 0.0976, 0.2886, 0.2121], ["O", 0.6176, 0.3146, 0.2507], ["O", 0.595, 0.1549, 0.0985], ["Y", 0.208, 0.3853, 0.3557], ["O", 0.749, 0.716, 0.8947], ["Ti", 0.5985, 0.7971, 0.8024], ["O", 0.6046, 0.6874, 0.3176], ["O", 0.8495, 0.2781, 0.1866], ["Ti", 0.3435, 0.2913, 0.6713], ["Ti", 0.5414, 0.4361, 0.4989], ["O", 0.3031, 0.5632, 0.7622], ["Ti", 0.7442, 0.7441, 0.3037], ["O", 0.0781, 0.0433, 0.5393], ["Ti", 0.9806, 0.0179, 0.0643], ["Ti", 0.945, 0.789, 0.4799], ["O", 0.8683, 0.1347, 0.5952], ["O", 0.5598, 0.3751, 0.8781], ["Ti", 0.9481, 0.0173, 0.6274], ["O", 0.3572, 0.7728, 0.9847], ["O", 0.349, 0.5151, 0.9659], ["O", 0.6881, 0.7942, 0.6692], ["O", 0.9354, 0.0398, 0.7903], ["Y", 0.6766, 0.5315, 0.9116], ["O", 0.928, 0.6958, 0.6198], ["Y", 0.1259, 0.9659, 0.3476], ["O", 0.0805, 0.2724, 0.4462], ["Ti", 0.8408, 0.9988, 0.3039], ["O", 0.3431, 0.7307, 0.3733], ["Ti", 0.9793, 0.2578, 0.3234], ["Ti", 0.4467, 0.9739, 0.2935], ["O", 0.332, 0.3387, 0.8245], ["O", 0.1679, 0.6769, 0.6341], ["O", 0.0384, 0.8695, 0.701], ["O", 0.5408, 0.645, 0.7965], ["Ti", 0.4195, 0.6437, 0.0247], ["Ti", 0.7059, 0.2031, 0.2039], ["O", 0.4034, 0.6219, 0.1802], ["O", 0.9715, 0.1558, 0.9974], ["O", 0.6302, 0.8912, 0.9529], ["O", 0.8383, 0.018, 0.1534], ["O", 0.6818, 0.2821, 0.6822], ["Ti", 0.9003, 0.1823, 0.8582], ["O", 0.53, 0.2763, 0.4682], ["O", 0.5408, 0.826, 0.4816], ["O", 0.566, 0.6024, 0.5655], ["O", 0.9777, 0.4789, 0.0838], ["O", 0.7748, 0.7556, 0.1512], ["O", 0.2057, 0.4929, 0.1898], ["O", 0.1853, 0.3657, 0.6797], ["O", 0.5314, 0.9393, 0.1669], ["O", 0.7729, 0.519, 0.2847], ["Ti", 0.8477, 0.4449, 0.4186], ["Ti", 0.1127, 0.406, 0.098], ["Ti", 0.431, 0.5865, 0.6861], ["O", 0.1904, 0.7432, 0.1787], ["O", 0.4371, 0.1255, 0.2533], ["O", 0.7207, 0.8883, 0.3647], ["O", 0.4707, 0.207, 0.7132], ["O", 0.7379, 0.4643, 0.0716], ["O", 0.1109, 0.9616, 0.9506], ["Ti", 0.012, 0.893, 0.8561], ["Ti", 0.9347, 0.4432, 0.7157], ["Ti", 0.6142, 0.2399, 0.8071], ["Y", 0.5891, 0.5226, 0.208], ["O", 0.3717, 0.6796, 0.5728], ["O", 0.6989, 0.4481, 0.4968], ["O", 0.1984, 0.5709, 0.4021], ["O", 0.5744, 0.6285, 0.0356], ["O", 0.8284, 0.686, 0.4323], ["O", 0.9383, 0.8701, 0.3371], ["O", 0.5605, 0.0966, 0.8766], ["O", 0.3894, 0.0073, 0.9818], ["O", 0.264, 0.1433, 0.6694], ["O", 0.4578, 0.0456, 0.4402], ["O", 0.1086, 0.7997, 0.455], ["Ti", 0.4602, 0.2665, 0.1682], ["Ti", 0.6776, 0.8933, 0.5357], ["Ti", 0.4859, 0.6887, 0.445], ["Y", 0.7531, 0.6108, 0.6089], ["O", 0.8589, 0.9057, 0.5456], ["O", 0.9681, 0.4314, 0.3162], ["O", 0.8018, 0.5103, 0.7636], ["O", 0.4814, 0.5134, 0.3827], ["O", 0.151, 0.3901, 0.9512], ["O", 0.3673, 0.3135, 0.2881], ["O", 0.9537, 0.303, 0.776], ["Ti", 0.2264, 0.6926, 0.4927], ["Ti", 0.2015, 0.4462, 0.8069], ["O", 0.3709, 0.2485, 0.0418], ["O", 0.911, 0.4756, 0.5624], ["Ti", 0.1774, 0.1679, 0.5327], ["Y", 0.7067, 0.1997, 0.5188], ["Ti", 0.8539, 0.4387, 0.1671], ["Y", 0.4047, 0.0481, 0.7899], ["O", 0.8425, 0.2912, 0.4156], ["O", 0.3032, 0.9366, 0.2572], ["O", 0.8937, 0.9017, 0.974], ["O", 0.6506, 0.0271, 0.5801]]}, "structure_after_r2scan": {"lattice_angstrom": [[11.515, 0.039, -0.044], [0.039, 11.827, 0.149], [-0.044, 0.149, 11.755]], "sites_fractional": [["O", 0.9676, 0.0953, 0.3333], ["Y", 0.2569, 0.8967, 0.0793], ["O", 0.723, 0.1124, 0.3293], ["Ti", 0.0436, 0.6992, 0.723], ["Ti", 0.2604, 0.6377, 0.2502], ["O", 0.2525, 0.1017, 0.4141], ["O", 0.0302, 0.7372, 0.8757], ["Ti", 0.4194, 0.3788, 0.9585], ["Ti", 0.4066, 0.1915, 0.4044], ["O", 0.3025, 0.2844, 0.5059], ["O", 0.7607, 0.2091, 0.891], ["O", 0.0952, 0.9885, 0.1658], ["O", 0.4391, 0.4358, 0.6285], ["O", 0.4952, 0.4098, 0.0975], ["Ti", 0.5421, 0.0215, 0.0218], ["O", 0.0497, 0.5329, 0.7722], ["O", 0.4872, 0.8845, 0.7596], ["Ti", 0.7589, 0.814, 0.0048], ["O", 0.0982, 0.2888, 0.2134], ["O", 0.6133, 0.3132, 0.2518], ["O", 0.5942, 0.1596, 0.0972], ["Y", 0.2007, 0.3883, 0.3599], ["O", 0.7469, 0.7175, 0.8926], ["Ti", 0.6001, 0.7944, 0.7993], ["O", 0.6032, 0.6903, 0.3155], ["O", 0.8508, 0.2803, 0.1875], ["Ti", 0.3383, 0.2941, 0.6721], ["Ti", 0.5401, 0.4377, 0.4982], ["O", 0.3038, 0.5645, 0.7604], ["Ti", 0.7421, 0.7539, 0.3032], ["O", 0.0821, 0.0364, 0.5411], ["Ti", 0.9839, 0.014, 0.063], ["Ti", 0.9435, 0.789, 0.478], ["O", 0.8695, 0.1308, 0.5893], ["O", 0.5647, 0.3768, 0.877], ["Ti", 0.9484, 0.0137, 0.6275], ["O", 0.3517, 0.7726, 0.9827], ["O", 0.3451, 0.5155, 0.9627], ["O", 0.6865, 0.7902, 0.6644], ["O", 0.9369, 0.0382, 0.7888], ["Y", 0.6775, 0.5333, 0.911], ["O", 0.925, 0.697, 0.6191], ["Y", 0.1309, 0.9653, 0.3483], ["O", 0.0805, 0.2634, 0.4463], ["Ti", 0.8408, 0.0013, 0.302], ["O", 0.3382, 0.7262, 0.371], ["Ti", 0.9787, 0.2536, 0.3221], ["Ti", 0.4546, 0.9803, 0.2952], ["O", 0.3329, 0.3405, 0.8256], ["O", 0.1657, 0.6797, 0.6353], ["O", 0.0362, 0.8664, 0.7047], ["O", 0.5429, 0.6445, 0.7913], ["Ti", 0.4133, 0.6426, 0.0234], ["Ti", 0.7043, 0.2065, 0.2024], ["O", 0.401, 0.6217, 0.1788], ["O", 0.9791, 0.1508, 0.9946], ["O", 0.6295, 0.8914, 0.9537], ["O", 0.8408, 0.0198, 0.1522], ["O", 0.6873, 0.2729, 0.6815], ["Ti", 0.9043, 0.1786, 0.8567], ["O", 0.5284, 0.2814, 0.4687], ["O", 0.5355, 0.8284, 0.4754], ["O", 0.5656, 0.6032, 0.5612], ["O", 0.9793, 0.4821, 0.0883], ["O", 0.773, 0.7561, 0.1511], ["O", 0.204, 0.4938, 0.193], ["O", 0.1868, 0.3726, 0.6806], ["O", 0.538, 0.946, 0.1686], ["O", 0.7719, 0.5104, 0.2884], ["Ti", 0.8496, 0.4387, 0.4219], ["Ti", 0.1147, 0.4068, 0.0997], ["Ti", 0.4321, 0.5864, 0.683], ["O", 0.1867, 0.7444, 0.18], ["O", 0.4316, 0.1286, 0.2508], ["O", 0.715, 0.8936, 0.3627], ["O", 0.4705, 0.2107, 0.7172], ["O", 0.7363, 0.4681, 0.0746], ["O", 0.1128, 0.9517, 0.9531], ["Ti", 0.0105, 0.8873, 0.8594], ["Ti", 0.9362, 0.4416, 0.718], ["Ti", 0.6165, 0.2407, 0.8074], ["Y", 0.5876, 0.5268, 0.2072], ["O", 0.3707, 0.6809, 0.5704], ["O", 0.6995, 0.4481, 0.4996], ["O", 0.1923, 0.5701, 0.4045], ["O", 0.5708, 0.6293, 0.0317], ["O", 0.8256, 0.6888, 0.43], ["O", 0.9344, 0.8695, 0.3347], ["O", 0.5656, 0.0972, 0.877], ["O", 0.3918, 0.0084, 0.9815], ["O", 0.2622, 0.1456, 0.6738], ["O", 0.4765, 0.0559, 0.436], ["O", 0.1077, 0.7997, 0.4519], ["Ti", 0.4571, 0.2703, 0.1692], ["Ti", 0.6749, 0.8921, 0.5342], ["Ti", 0.4849, 0.6901, 0.4414], ["Y", 0.7535, 0.608, 0.6056], ["O", 0.8586, 0.9054, 0.5423], ["O", 0.9734, 0.4273, 0.3217], ["O", 0.8002, 0.5081, 0.7624], ["O", 0.4789, 0.5162, 0.381], ["O", 0.1492, 0.3914, 0.9527], ["O", 0.363, 0.3148, 0.2892], ["O", 0.9583, 0.301, 0.777], ["Ti", 0.2232, 0.6895, 0.4926], ["Ti", 0.204, 0.4486, 0.8104], ["O", 0.3695, 0.2538, 0.0411], ["O", 0.9141, 0.4743, 0.5643], ["Ti", 0.1797, 0.1615, 0.5327], ["Y", 0.7013, 0.1937, 0.5172], ["Ti", 0.854, 0.4395, 0.1707], ["Y", 0.4057, 0.0495, 0.7906], ["O", 0.8403, 0.2877, 0.4152], ["O", 0.3101, 0.9346, 0.2635], ["O", 0.8911, 0.9024, 0.9749], ["O", 0.6516, 0.0221, 0.5844]]}, "run_times": ["r²SCAN and HSE06 on the channel's crystal in our DFT code (4 atoms): 11 s on 16 vCPUs (Intel Xeon).", "melt and quench of the insulator on the channel with PET-MAD, 10 runs (293 atoms): 1,028 to 1,683 s each on 16 vCPUs (AMD EPYC).", "r²SCAN relaxation of the stack in our DFT code, 10 runs (383 atoms): 350 to 833 s each on 16 vCPUs (AMD EPYC).", "melt, quench and vibrations of the glass with PET-MAD, on its energy's gradient, 6 runs (116 atoms): 3,520 to 4,761 s each on 4 vCPUs (AMD EPYC).", "r²SCAN relaxation of the glass in our DFT code, 6 runs (116 atoms): 169 to 1,050 s each on 16 vCPUs (AMD EPYC, Intel Xeon).", "levels of the glass in our DFT code, once with HSE06 and twice with dielectric-dependent PBE0, 6 runs (116 atoms): 367 to 795 s each on 16 vCPUs (AMD EPYC, Intel Xeon)."]}